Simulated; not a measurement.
{"material": "amorphous Zr₆₆Al₂₁Ta₁₃ oxide", "family": "amorphous high-κ oxides", "design": {"base": "Zr", "second": "Ta", "second_percent": 13, "third": "Al", "third_percent": 21, "fourth": null, "fourth_percent": 0, "nitrogen": 0}, "nominal_atomic_percent": {"Al": 7.09, "O": 66.22, "Ta": 4.39, "Zr": 22.3}, "method": "One cell of this glass, which learned potentials quenched from the melt and DFT then relaxed. One cell's values scatter about the glass's. Springs kept the hot anions from pairing. So fast a quench leaves more disorder than a real glass has, and the composition may really crystallise or unmix. VASP then calculated the cells in r²SCAN+rVV10 at one k-point, without spin. A cell counts as relaxed if no force is over 0.15 eV/Å. A learned potential proposes how the ions follow a strain or a field, and directions in which it slides are pinned. That can leave one cell's modulus a fifth too high. The moduli are Voigt's averages, an upper bound. Neighbours are counted within 1.32 times the cation's usual distance to its three nearest anions, and their means are over the cations. The mean bond length averages each kind of bond's median. The formation energy is from the elements' crystals and molecules, whose runs had their own cutoff and k-meshes, with no correction. The electrons' responses are plain r²SCAN's. The spectrum is of independent electrons on a finer mesh, with the empty bands raised by HSE06's shift. Tauc's line is fitted where α is 30,000 to 200,000 per cm, and no gap is given where it ends well below the cells' lowest transitions. The index is at 633 nm, from ε∞ in a finite field, with that spectrum's dispersion.", "check_against_measurements": {"summary": "Against measurements on dense films and bulk glasses of oxides and oxynitrides, this method's mean error, and its root-mean-square error in a change, were: density 1% low and 5% (45 cases); Young's modulus 18% low and 21% (29 cases); index 1% high and 3% (34 cases); dielectric constant κ 3% low and 37% (76 cases); Tauc gap 13% low and 23% (31 cases, and 1 with no value). Over amorphous materials of all sorts, they were 1% high and 2% for 50 bond lengths, and 1% high and 13% for 53 coordination numbers. No formation energy or thermal conductivity was compared.", "properties": {"density": {"bar": "met", "least_change_taken_as_resolved": "12%"}, "Young's modulus": {"bar": "missed, with an error in a change of 21% (23% among films), against a bar of 11% and 64% for predicting no change", "least_change_taken_as_resolved": "26%"}, "refractive index": {"bar": "missed, with an error in a change of 4.1% among films, against a bar of 3.5% and 19% for predicting no change", "least_change_taken_as_resolved": "7%"}, "dielectric constant κ": {"bar": "missed, with an error in a change of 37% (45% among films), against a bar of 15% and 90% for predicting no change", "least_change_taken_as_resolved": "57%"}, "Tauc gap": {"bar": "missed, with an error in a change of 23%, against a bar of 9% and 39% for predicting no change", "least_change_taken_as_resolved": "26%"}, "mean bond length": {"bar": "missed, with an error in a change of 2.7% among films, against a bar of 2% and 22% for predicting no change", "least_change_taken_as_resolved": "4%"}, "mean coordination number": {"bar": "missed, with an error in a change of 13% (15% among films), against a bar of 10% and 69% for predicting no change", "least_change_taken_as_resolved": "17%"}}}, "known_limit": "In the comparison with measurements, five of nine films with much La or Zr had a calculated κ of 1.6 to 1.8 times the measured one, though two of LaLuO₃ had a third too little. So a rise in κ that comes from adding either may not be real.", "atoms_in_the_cell": {"Al": 8, "O": 68, "Ta": 4, "Zr": 23}, "density_g_per_cm3": 5.443, "youngs_modulus_gpa": 127.374, "mean_coordination": 5.914, "mean_bond_length_angstrom": 2.061, "formation_energy_ev_per_atom": -3.484, "static_dielectric_constant": 19.021, "refractive_index": 2.094, "tauc_gap_ev": 5.118, "bulk_modulus_gpa": 96.674, "shear_modulus_gpa": 49.74, "electronic_dielectric_constant": 4.241, "hse06_gap_between_levels_at_gamma_ev": 5.094, "failures": [], "structure_from_the_learned_potential": {"cubic_cell_side_angstrom": 10.801, "positions_angstrom": {"Al": [[9.147, 4.739, 7.197], [5.902, 8.725, 6.691], [4.225, 10.758, 8.497], [8.743, 4.971, 2.28], [7.151, 9.332, 8.965], [8.084, 6.732, 9.124], [9.807, 9.701, 8.941], [7.777, 3.787, 4.771]], "O": [[10.37, 0.367, 2.105], [4.452, 1.09, 4.329], [4.824, 9.428, 5.335], [3.631, 4.251, 10.717], [2.255, 0.582, 2.012], [2.641, 9.079, 3.718], [6.906, 6.942, 10.585], [10.585, 8.301, 3.364], [1.27, 9.164, 1.295], [9.796, 2.259, 4.127], [1.388, 7.395, 5.531], [5.83, 9.93, 2.425], [9.518, 7.462, 5.576], [8.711, 3.441, 1.477], [4.707, 6.125, 8.979], [9.747, 2.07, 10.315], [1.102, 2.714, 6.343], [2.07, 3.21, 2.404], [5.764, 10.103, 7.988], [7.256, 2.426, 8.78], [10.018, 1.205, 7.195], [3.607, 1.214, 7.415], [1.454, 5.051, 4.039], [0.266, 10.654, 9.702], [1.677, 6.827, 2.143], [4.565, 1.963, 1.924], [2.965, 9.626, 9.148], [0.948, 4.67, 0.384], [6.243, 4.68, 5.121], [4.657, 3.721, 7.571], [8.714, 8.421, 9.46], [0.394, 7.292, 10.331], [6.797, 7.787, 8.003], [1.542, 6.603, 8.152], [4.097, 8.107, 7.326], [8.026, 10.748, 3.519], [5.78, 7.137, 5.645], [3.547, 5.773, 6.206], [1.975, 1.74, 10.0], [6.372, 4.058, 0.009], [8.341, 10.588, 8.46], [4.62, 4.818, 2.158], [5.352, 7.35, 1.734], [8.966, 4.945, 4.056], [3.78, 9.749, 0.799], [9.034, 5.443, 10.277], [7.059, 1.5, 1.117], [8.473, 3.325, 6.304], [3.247, 3.205, 4.853], [3.976, 6.896, 3.671], [9.095, 8.574, 1.245], [6.415, 1.39, 5.929], [7.039, 5.306, 2.278], [10.765, 9.078, 7.595], [7.439, 7.818, 3.381], [4.448, 1.075, 9.894], [9.654, 6.38, 8.07], [1.704, 3.844, 8.599], [6.56, 9.734, 10.622], [10.407, 10.388, 4.944], [7.326, 9.539, 5.749], [10.713, 5.253, 6.172], [7.214, 2.658, 3.535], [9.893, 3.798, 8.529], [7.484, 5.265, 7.941], [10.048, 6.082, 2.109], [1.635, 0.983, 4.411], [3.357, 6.937, 0.188]], "Ta": [[3.007, 1.858, 3.204], [0.028, 1.484, 5.425], [10.751, 7.705, 1.27], [0.086, 7.388, 6.957]], "Zr": [[0.297, 5.343, 9.511], [1.963, 4.552, 5.879], [3.465, 3.022, 9.234], [3.347, 8.157, 2.012], [6.069, 10.661, 4.355], [0.91, 10.148, 3.236], [4.584, 2.292, 6.091], [10.679, 6.246, 4.148], [8.785, 9.05, 4.442], [2.454, 4.961, 1.624], [6.155, 3.324, 1.91], [3.444, 7.822, 5.343], [7.082, 8.398, 1.302], [5.39, 0.33, 0.785], [8.818, 1.488, 2.369], [3.16, 7.517, 8.983], [7.884, 1.419, 7.334], [2.032, 10.66, 10.777], [8.329, 3.517, 10.128], [0.26, 2.036, 8.905], [5.251, 5.818, 0.216], [5.585, 5.695, 7.132], [5.917, 6.311, 3.699]]}}, "structure_relaxed_by_dft": {"cubic_cell_side_angstrom": 10.797, "positions_angstrom": {"Al": [[9.147, 4.73, 7.196], [5.9, 8.726, 6.682], [4.242, 0.014, 8.464], [8.716, 4.976, 2.295], [7.151, 9.315, 8.97], [8.085, 6.714, 9.122], [9.813, 9.682, 8.944], [7.761, 3.759, 4.789]], "O": [[10.388, 0.363, 2.077], [4.491, 1.144, 4.351], [4.798, 9.45, 5.366], [3.617, 4.243, 10.738], [2.303, 0.545, 2.019], [2.636, 9.075, 3.723], [6.91, 6.915, 10.585], [10.571, 8.308, 3.346], [1.281, 9.153, 1.293], [9.789, 2.26, 4.107], [1.389, 7.345, 5.506], [5.759, 9.911, 2.444], [9.518, 7.467, 5.56], [8.663, 3.452, 1.481], [4.684, 6.149, 9.028], [9.728, 2.082, 10.357], [1.1, 2.736, 6.313], [2.047, 3.168, 2.388], [5.768, 10.094, 7.986], [7.251, 2.431, 8.763], [10.033, 1.195, 7.201], [3.717, 1.32, 7.392], [1.438, 5.023, 4.009], [0.269, 10.652, 9.695], [1.65, 6.833, 2.179], [4.561, 1.96, 1.92], [2.973, 9.67, 9.087], [0.943, 4.692, 0.4], [6.193, 4.604, 5.157], [4.659, 3.8, 7.615], [8.714, 8.4, 9.443], [0.439, 7.318, 10.299], [6.783, 7.775, 7.998], [1.57, 6.597, 8.13], [4.13, 8.017, 7.336], [8.01, 10.731, 3.477], [5.788, 7.141, 5.621], [3.572, 5.761, 6.162], [1.979, 1.739, 9.986], [6.36, 4.046, 0.005], [8.347, 10.583, 8.49], [4.607, 4.798, 2.185], [5.339, 7.332, 1.737], [8.914, 4.95, 4.069], [3.783, 9.703, 0.729], [9.044, 5.452, 10.273], [7.053, 1.478, 1.12], [8.499, 3.303, 6.307], [3.254, 3.223, 4.837], [3.958, 6.895, 3.664], [9.095, 8.548, 1.233], [6.454, 1.401, 5.923], [7.012, 5.307, 2.259], [10.765, 9.072, 7.588], [7.416, 7.798, 3.376], [4.451, 1.081, 9.901], [9.661, 6.369, 8.059], [1.697, 3.853, 8.6], [6.554, 9.708, 10.625], [10.388, 10.393, 4.928], [7.322, 9.535, 5.738], [10.703, 5.256, 6.16], [7.196, 2.647, 3.539], [9.895, 3.791, 8.53], [7.488, 5.265, 7.945], [10.024, 6.075, 2.113], [1.637, 0.987, 4.405], [3.318, 6.912, 0.225]], "Ta": [[3.024, 1.855, 3.22], [0.023, 1.49, 5.414], [10.763, 7.684, 1.259], [0.092, 7.376, 6.948]], "Zr": [[0.321, 5.345, 9.501], [1.962, 4.56, 5.872], [3.48, 3.035, 9.228], [3.348, 8.168, 2.007], [6.064, 10.67, 4.359], [0.914, 10.147, 3.23], [4.689, 2.434, 6.061], [10.677, 6.246, 4.133], [8.779, 9.039, 4.41], [2.431, 4.947, 1.677], [6.153, 3.304, 1.906], [3.441, 7.829, 5.334], [7.08, 8.36, 1.298], [5.381, 0.315, 0.796], [8.827, 1.484, 2.339], [3.138, 7.553, 9.031], [7.9, 1.397, 7.34], [2.038, 10.667, 10.773], [8.313, 3.533, 10.122], [0.239, 2.025, 8.931], [5.234, 5.801, 0.238], [5.546, 5.765, 7.179], [5.887, 6.278, 3.706]]}}, "run_times": ["melt and quench on the learned potential PET-MAD-S 1.6 (with VASP's single points, to correct its pressure), 6 runs (98 to 104 atoms): 5,876 to 8,435 s each on 4 vCPUs (AMD EPYC).", "r²SCAN+rVV10 relaxation in VASP, 6 runs (98 to 104 atoms): 246 to 1,014 s each on 16 vCPUs (AMD EPYC, Intel Xeon).", "r²SCAN response to a field in VASP, 4 runs (101 to 104 atoms): 754 to 1,542 s each on 16 vCPUs (AMD EPYC, Intel Xeon).", "r²SCAN+rVV10 force constants in VASP, 4 runs (101 to 104 atoms): 505 to 676 s each on 16 vCPUs (AMD EPYC, Intel Xeon).", "r²SCAN+rVV10 elastic constants in VASP, 6 runs (98 to 104 atoms): 793 to 1,121 s each on 16 vCPUs (AMD EPYC).", "HSE06 levels in VASP, 4 runs (101 to 104 atoms): 171 to 269 s each on 16 vCPUs (AMD EPYC, Intel Xeon).", "r²SCAN optical spectrum in VASP, 4 runs (101 to 104 atoms): 671 to 885 s each on 16 vCPUs (AMD EPYC, Intel Xeon)."]}